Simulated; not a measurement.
{"formula": "MnSc2CrO6", "space_group": "P2_1/c", "property": "orbital make-up of the electronic states", "method": {"name": "r²SCAN+U (U = 1.7 eV on Mn and 1 eV on Cr), with Löwdin's projections of the states", "program": "our DFT code", "known_error": "In our tests on eleven compounds of Cr to Ni, VASP's U, which acts on other orbitals than our DFT code's, gave the d states 1 to 9 points more of the valence edge, in one made the lowest empty state another band's, and moved the d states' centre up by up to 0.4 eV and the anion's p down by up to 0.6 in the five where those were compared, while another choice of orbitals often changes a share by 10 to 60% of itself."}, "notes": ["Our DFT code projects the states on free atoms' orbitals, made orthogonal by Löwdin's method, and our own script averages over energy, so counts and shares are approximate.", "A shell's centre is the mean energy of the middle 80% of its filled states, over all its element's atoms, and its marks are the means around their 10% and 90% points. Its count includes its share of the bonds, so a formally empty shell has one too.", "What a shell has below the lowest energy that is counted, as in the 2s bands of N, O and F, is left out, so its count can be short.", "Energies are from the valence-band top, and states are counted down to −12 eV. A shell may have gaps between its marks, so its centre is a mean and needn't be a level. Weight in a distant band can pull a mark far out, and the centre too.", "The U lowers the filled states of the shell that it acts on and raises the empty ones, so these figures depend on its size.", "The shares of the highest filled and the lowest empty state are means over any states that are degenerate with them. Those within 0.3 eV can differ, since a flatter band nearby can outweigh that state.", "The rest of the states lies in shells that aren't named, such as most elements' outer s, or in no orbital, as between the atoms. Most metals' empty p shells aren't projected on, so their neighbours' counts and shares take in part of that weight.", "The d shell of Sc is wide enough to take in part of the neighbours' states, so its weight in the filled states can be too high.", "The remaining notes are on the crystal's structure and ground state.", "In our tests on oxides, the gap in r²SCAN with a U missed measured ones by 0.5 eV on average, and was about as often too wide as too narrow.", "r²SCAN+U can choose the wrong magnetic order, or give one to a crystal that really has none."], "caution": "The crystal's structure or ground state is in some doubt; see the notes after the results.", "structure": {"cell": {"a": 4.953, "b": 5.276, "c": 9.461, "beta": 123.51}, "sites": [["Cr", "2a", 0, 0, 0], ["Mn", "2d", 0.5, 0, 0.5], ["Sc", "4e", 0.226, 0.068, 0.7566], ["O", "4e", 0.1123, 0.1982, 0.4147], ["O", "4e", 0.24, 0.7015, 0.4295], ["O", "4e", 0.382, 0.0728, 0.2322]], "relaxed_in": "r²SCAN+U (U = 1.7 eV on Mn and 1 eV on Cr)", "starting_structure": "a guess, made by putting other elements into a known structure and scaling its cell"}, "values": {"filled_shells": {"Cr 3d": {"electrons_per_atom": 4.1, "centre_eV": -2.35, "lower_mark_eV": -5.3, "upper_mark_eV": -0.3}, "Mn 3d": {"electrons_per_atom": 4.9, "centre_eV": -3.86, "lower_mark_eV": -6.0, "upper_mark_eV": -1.1}, "Sc 3d": {"electrons_per_atom": 1.2, "centre_eV": -3.72, "lower_mark_eV": -5.6, "upper_mark_eV": -1.7}, "O 2p": {"electrons_per_atom": 5.0, "centre_eV": -3.47, "lower_mark_eV": -5.6, "upper_mark_eV": -1.5}}, "shares_within_0.3_eV_of_the_valence_band_top_percent": {"O 2p": 44, "Cr 3d": 33, "Mn 3d": 17, "Sc 3d": 3, "the rest": 4}, "shares_within_0.3_eV_of_the_conduction_band_bottom_percent": {"Mn 3d": 47, "O 2p": 29, "Cr 3d": 11, "Sc 3d": 4, "the rest": 8}, "shares_of_the_highest_filled_state_percent": {"O 2p": 47, "Cr 3d": 31, "Mn 3d": 16, "Sc 3d": 2, "the rest": 4}, "shares_of_the_lowest_empty_state_percent": {"Mn 3d": 41, "Cr 3d": 24, "O 2p": 23, "Sc 3d": 4, "the rest": 9}}, "ground_state": {"method": "r²SCAN+U", "program": "our DFT code", "energy_above_hull_meV_per_atom": 39, "magnetic_order": "antiferromagnetic"}, "notes_on_the_results": {"notes": ["The remaining notes are on the crystal's structure and ground state.", "The electrons with a U may settle in several states, and this is the lowest that a search found in this cell."]}, "run_times": {"this_property": ["Our DFT code, r²SCAN+U single point with density of states (20 atoms, 100 k-points, 847-point k-mesh for the density of states, spin-polarised): 2.8 min on 16 vCPUs (AMD EPYC)."]}}